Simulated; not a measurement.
{"formula": "Rb6Ge2O7", "space_group": "P2_1/c", "property": "Bader charges", "method": {"name": "r²SCAN, with Bader's analysis of the density", "program": "our DFT code", "known_error": "In our tests on over 100 crystals, our DFT code's and VASP's mean charges of an element differed by 0.01 e in the median, and by about 0.3 e at most, in perchlorates, where our DFT code's match a calculation with all the electrons."}, "notes": ["A Bader charge is not an oxidation state: in a salt it's usually smaller, and in an alloy it also counts how the atoms share the space.", "Our own script averages the atoms' charges, and gives any maximum of the density on a bond between two like atoms of a non-metal or metalloid to those atoms.", "The remaining notes are on the crystal's structure and ground state.", "The gap in r²SCAN is typically 20 to 30% too narrow, by our tests."], "structure": {"cell": {"a": 6.833, "b": 9.439, "c": 11.531, "beta": 124.71}, "sites": [["Rb", "4e", 0.1019, 0.2155, 0.2207], ["Rb", "4e", 0.2932, 0.5257, 0.0453], ["Rb", "4e", 0.465, 0.1475, 0.0829], ["Ge", "4e", 0.1773, 0.638, 0.6285], ["O", "2a", 0, 0, 0], ["O", "4e", 0.0076, 0.2123, 0.4351], ["O", "4e", 0.2409, 0.5829, 0.7914], ["O", "4e", 0.4338, 0.6599, 0.6299]], "relaxed_in": "r²SCAN", "starting_structure": "a calculated one from the Materials Project"}, "values": {"mean_charges_e": {"Rb": 0.84, "Ge": 2.36, "O": -1.39}, "mean_basin_volumes_Å3": {"Rb": 26.1, "Ge": 8.2, "O": 18.5}}, "ground_state": {"method": "r²SCAN", "program": "our DFT code", "energy_above_hull_meV_per_atom": 0, "magnetic_order": "none"}, "run_times": {"this_property": ["Our DFT code, r²SCAN single point with Bader charges (30 atoms, 72 k-points): 22 s on 16 vCPUs (AMD EPYC)."]}}